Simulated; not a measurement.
{"material": "amorphous Ti₀.₈Y₀.₂O₁.₉ on GaN", "family": "amorphous insulators on GaN and silicon carbide", "design": {"channel": "GaN", "host": "Ti", "guest": "Y", "share": 0.2, "nitrogen": 0}, "what": "one cell of amorphous Ti₀.₈Y₀.₂O₁.₉", "formula": "Ti32Y8O76", "method": "Quenched from the melt with the learned potential PET-MAD, which also gave the vibrations, and relaxed with its cell in r²SCAN (our DFT code). The gap with vibrations is from one snapshot, so its difference from the gap at rest is noisy. A gap is at Γ. It passes over one filled level for every 20 anions, and up to as many empty ones that are spread over fewer than ten atoms. The number of empty levels that are passed over is 0 in r²SCAN, 0 in HSE06, and in dielectric-dependent PBE0 0 at rest and 1 in the snapshot. So those four gaps may not all end on the same level. With no empty level passed over in each, and the same filled ones, the gaps would be 3.24, 4.45, 4.95 and 4.74 eV. Our DFT code is version 0.2.0, and VASP is version 6.6.1, in our patched build r10. PET-MAD gives forces in two ways, as the gradient of its energy and by a quicker direct prediction, which needn't agree with it. This cell was quenched with the gradient, and the glasses in the method's own check against measurements with the direct forces. The optical permittivity is from r²SCAN in VASP.", "check_against_measurements": {"summary": "Barriers for holes were compared with 18 photoemission values from three groups, mostly of simple oxides on GaN. A change of insulator within one group's values was 0.63 eV off, against 1.03 eV for predicting no change, but among the metal oxides alone it was hardly better than predicting no change. Barriers for electrons failed the same check (1.6 eV off, no better than no change), and oxynitrides, the interface's own dipole and the other properties are unchecked.", "properties": {"barrier for holes": {"bar": "missed, with an error in a change of 0.63 eV, where 0.5 was allowed and predicting no change gives 1.03", "least_change_taken_as_resolved": "0.65 eV"}}, "failed": {"barrier for electrons": "an error in a change of 1.63 eV, against a bar of 0.50 and 1.60 for predicting no change"}}, "known_limit": "Against 12 measured cases on GaN and SiC, ten of this method's conduction edges were within about 0.8 eV, as often high as low. MgO's was about 3 eV too low, and that of an oxide of Al and Ti 1.5 eV too high. So a change in the barrier for electrons between insulators was no better than predicting none.", "caveats": ["By our own rule, a cell is partly crystallised if its cations' strongest Bragg peak is over half a perfect crystal's. Glassy ones have 0.15 to 0.4 of it, and some lie between.", "The hybrid's gaps of these glasses can miss those of real films by about 2 eV either way. Silica's is 9.9 eV against a measured 8.9 (Afanas'ev and Stesmans, 2000), and MgO's barriers on GaN are 2.3 eV for holes and 0.1 for electrons, against a measured 1.2 and 2.8 (Supardan and colleagues, 2019)."], "quench_ps": 14.7, "partly_crystallised": false, "density_g_cm3": 3.792, "optical_permittivity_zz": 4.484, "gap_ev": {"r2scan": 3.242, "hse06": 4.446, "dielectric_dependent_pbe0": 4.952, "dielectric_dependent_pbe0_with_vibrations": 4.894}, "cations": {"Ti": {"anions_around": 5.406, "median_bond_angstrom": 1.917}, "Y": {"anions_around": 7.25, "median_bond_angstrom": 2.343}}, "largest_force_left_ev_angstrom": 0.035, "structure_from_learned_potential": {"lattice_angstrom": [[11.485, 0.0, 0.0], [0.0, 11.485, 0.0], [0.0, 0.0, 11.485]], "sites_fractional": [["O", 0.0385, 0.8028, 0.1672], ["O", 0.9153, 0.3982, 0.2227], ["O", 0.2026, 0.0337, 0.5161], ["O", 0.9025, 0.4063, 0.8509], ["Ti", 0.2582, 0.9025, 0.6082], ["Ti", 0.0815, 0.6693, 0.4894], ["Ti", 0.9356, 0.3693, 0.5802], ["Ti", 0.6521, 0.3656, 0.3725], ["O", 0.704, 0.0812, 0.6521], ["O", 0.9366, 0.9913, 0.5883], ["O", 0.9832, 0.5086, 0.4415], ["Ti", 0.453, 0.6853, 0.6927], ["O", 0.0053, 0.833, 0.8898], ["O", 0.5444, 0.8599, 0.6668], ["Ti", 0.1564, 0.5243, 0.9421], ["Y", 0.0276, 0.0889, 0.4414], ["Ti", 0.3156, 0.1771, 0.7438], ["O", 0.2114, 0.8809, 0.9825], ["O", 0.9354, 0.7382, 0.4295], ["Ti", 0.9071, 0.0865, 0.0069], ["O", 0.6927, 0.2746, 0.2386], ["Ti", 0.1487, 0.1249, 0.1721], ["O", 0.2105, 0.1179, 0.8736], ["Ti", 0.6558, 0.6259, 0.9031], ["O", 0.2355, 0.5617, 0.8155], ["O", 0.4914, 0.2508, 0.0332], ["Ti", 0.311, 0.0255, 0.3938], ["O", 0.7937, 0.403, 0.4279], ["O", 0.823, 0.1155, 0.4202], ["O", 0.5168, 0.6982, 0.538], ["O", 0.806, 0.6685, 0.807], ["O", 0.0239, 0.2846, 0.4639], ["O", 0.6072, 0.2362, 0.4656], ["Ti", 0.4305, 0.3036, 0.4696], ["O", 0.1989, 0.5701, 0.5423], ["O", 0.901, 0.2457, 0.0016], ["O", 0.4138, 0.9886, 0.2577], ["O", 0.1579, 0.9267, 0.7465], ["O", 0.841, 0.1158, 0.1621], ["Ti", 0.036, 0.3736, 0.3284], ["Ti", 0.9261, 0.8007, 0.2735], ["Ti", 0.7956, 0.02, 0.2826], ["O", 0.5407, 0.69, 0.83], ["Y", 0.8279, 0.7877, 0.5847], ["O", 0.1558, 0.6646, 0.3531], ["O", 0.3778, 0.1676, 0.388], ["O", 0.5982, 0.5898, 0.0494], ["O", 0.6703, 0.472, 0.8518], ["Ti", 0.6763, 0.0929, 0.4869], ["O", 0.5253, 0.0282, 0.5324], ["Ti", 0.5708, 0.1487, 0.9314], ["Ti", 0.8333, 0.5651, 0.3892], ["Y", 0.6797, 0.7008, 0.1808], ["O", 0.7063, 0.2072, 0.8823], ["O", 0.3075, 0.7808, 0.1994], ["O", 0.3082, 0.4006, 0.467], ["O", 0.9436, 0.9543, 0.3304], ["O", 0.5443, 0.4481, 0.4785], ["Ti", 0.8525, 0.8199, 0.8799], ["Ti", 0.5278, 0.0162, 0.6982], ["O", 0.2758, 0.1941, 0.1169], ["Y", 0.5341, 0.4274, 0.1222], ["O", 0.8076, 0.9614, 0.9771], ["Ti", 0.3089, 0.308, 0.9938], ["O", 0.3671, 0.8874, 0.47], ["O", 0.6467, 0.5302, 0.2923], ["O", 0.6101, 0.0604, 0.0749], ["O", 0.5841, 0.9745, 0.872], ["Y", 0.1315, 0.7273, 0.7635], ["O", 0.1855, 0.241, 0.685], ["O", 0.4224, 0.5407, 0.6766], ["O", 0.0272, 0.5906, 0.8772], ["Ti", 0.7637, 0.3581, 0.9034], ["Ti", 0.4463, 0.8392, 0.2298], ["O", 0.4911, 0.3383, 0.2888], ["O", 0.7829, 0.8668, 0.2168], ["Ti", 0.6434, 0.9213, 0.0046], ["O", 0.363, 0.0176, 0.6914], ["O", 0.4039, 0.5821, 0.3409], ["O", 0.8509, 0.6481, 0.2479], ["O", 0.9105, 0.2253, 0.6651], ["Ti", 0.5439, 0.5933, 0.4153], ["Ti", 0.8632, 0.0647, 0.698], ["Y", 0.0449, 0.2647, 0.8176], ["Ti", 0.2566, 0.5377, 0.3842], ["Ti", 0.1821, 0.7791, 0.1029], ["Ti", 0.8265, 0.2933, 0.15], ["O", 0.7278, 0.7642, 0.9882], ["O", 0.1848, 0.6338, 0.0527], ["O", 0.9657, 0.0787, 0.8433], ["O", 0.5422, 0.8343, 0.104], ["Ti", 0.9139, 0.5479, 0.7544], ["O", 0.8161, 0.899, 0.7504], ["O", 0.5524, 0.7672, 0.3317], ["Ti", 0.547, 0.8607, 0.4994], ["O", 0.0564, 0.2179, 0.2556], ["O", 0.1483, 0.3614, 0.9593], ["O", 0.1381, 0.8029, 0.5609], ["O", 0.3402, 0.3116, 0.8372], ["O", 0.6411, 0.0436, 0.3225], ["Ti", 0.1276, 0.983, 0.8888], ["O", 0.1689, 0.4396, 0.2889], ["O", 0.9824, 0.6647, 0.653], ["O", 0.8308, 0.4742, 0.6421], ["O", 0.3991, 0.2618, 0.6154], ["Y", 0.5109, 0.1558, 0.2253], ["O", 0.3549, 0.4404, 0.049], ["O", 0.0562, 0.0525, 0.0537], ["Y", 0.2699, 0.4292, 0.6635], ["O", 0.1825, 0.0265, 0.2922], ["O", 0.317, 0.771, 0.6957], ["O", 0.7323, 0.3885, 0.0579], ["O", 0.7343, 0.642, 0.4794], ["O", 0.7007, 0.8963, 0.4873], ["O", 0.4896, 0.1511, 0.797], ["O", 0.0448, 0.4247, 0.6799]]}, "structure_after_r2scan": {"lattice_angstrom": [[11.373, 0.109, -0.083], [0.109, 11.43, -0.022], [-0.083, -0.022, 11.655]], "sites_fractional": [["O", 0.0429, 0.8176, 0.1711], ["O", 0.9058, 0.4289, 0.2333], ["O", 0.2017, 0.0358, 0.522], ["O", 0.8883, 0.4063, 0.8494], ["Ti", 0.2589, 0.8984, 0.6091], ["Ti", 0.0811, 0.6738, 0.4812], ["Ti", 0.9132, 0.3605, 0.576], ["Ti", 0.6641, 0.3526, 0.3637], ["O", 0.6966, 0.0713, 0.6539], ["O", 0.9341, 0.982, 0.5931], ["O", 0.984, 0.5274, 0.4282], ["Ti", 0.4589, 0.6763, 0.6927], ["O", 0.0064, 0.8261, 0.8894], ["O", 0.5447, 0.8551, 0.6669], ["Ti", 0.1636, 0.5208, 0.9365], ["Y", 0.0192, 0.0908, 0.4574], ["Ti", 0.3093, 0.1684, 0.7498], ["O", 0.2149, 0.8741, 0.9804], ["O", 0.951, 0.7768, 0.4269], ["Ti", 0.9111, 0.0867, 0.9987], ["O", 0.7619, 0.2455, 0.2749], ["Ti", 0.1386, 0.1387, 0.1713], ["O", 0.2175, 0.1135, 0.8767], ["Ti", 0.6569, 0.6246, 0.9153], ["O", 0.2444, 0.5616, 0.8139], ["O", 0.4802, 0.2433, 0.0201], ["Ti", 0.3085, 0.0386, 0.4016], ["O", 0.7999, 0.4022, 0.438], ["O", 0.8153, 0.1036, 0.437], ["O", 0.522, 0.6904, 0.5397], ["O", 0.8036, 0.655, 0.8262], ["O", 0.0159, 0.2885, 0.4541], ["O", 0.609, 0.2362, 0.4649], ["Ti", 0.4424, 0.2967, 0.4879], ["O", 0.1935, 0.5676, 0.5453], ["O", 0.9135, 0.2485, 0.9945], ["O", 0.3934, 0.9894, 0.2621], ["O", 0.1607, 0.921, 0.7496], ["O", 0.8496, 0.1116, 0.1426], ["Ti", 0.0317, 0.3905, 0.331], ["Ti", 0.9263, 0.8248, 0.2739], ["Ti", 0.7902, 0.0491, 0.2771], ["O", 0.5424, 0.6831, 0.833], ["Y", 0.8333, 0.7974, 0.5747], ["O", 0.1667, 0.6704, 0.3573], ["O", 0.3829, 0.1782, 0.3868], ["O", 0.5969, 0.6024, 0.0625], ["O", 0.6492, 0.4588, 0.8969], ["Ti", 0.6655, 0.0799, 0.4821], ["O", 0.5131, 0.0272, 0.5354], ["Ti", 0.5733, 0.143, 0.928], ["Ti", 0.8276, 0.562, 0.3742], ["Y", 0.68, 0.714, 0.1894], ["O", 0.7122, 0.2003, 0.8823], ["O", 0.3087, 0.7696, 0.1896], ["O", 0.3213, 0.4022, 0.4761], ["O", 0.9448, 0.9849, 0.3164], ["O", 0.5508, 0.4395, 0.4684], ["Ti", 0.8516, 0.8133, 0.8809], ["Ti", 0.5291, 0.0125, 0.6983], ["O", 0.2741, 0.1961, 0.1212], ["Y", 0.5392, 0.428, 0.086], ["O", 0.8105, 0.9593, 0.9709], ["Ti", 0.305, 0.3019, 0.9857], ["O", 0.3615, 0.8871, 0.4705], ["O", 0.6639, 0.5316, 0.2988], ["O", 0.6124, 0.0664, 0.0759], ["O", 0.5854, 0.9711, 0.8779], ["Y", 0.1311, 0.7209, 0.7558], ["O", 0.1813, 0.2392, 0.6874], ["O", 0.4296, 0.5312, 0.6753], ["O", 0.0327, 0.5792, 0.8623], ["Ti", 0.7658, 0.3479, 0.9213], ["Ti", 0.4391, 0.8408, 0.2306], ["O", 0.541, 0.3297, 0.249], ["O", 0.7771, 0.8892, 0.2192], ["Ti", 0.6482, 0.9228, 0.0109], ["O", 0.3605, 0.0124, 0.6948], ["O", 0.4084, 0.5784, 0.3461], ["O", 0.8543, 0.6707, 0.2528], ["O", 0.9029, 0.2175, 0.6561], ["Ti", 0.552, 0.5873, 0.4152], ["Ti", 0.8566, 0.0553, 0.7009], ["Y", 0.0338, 0.267, 0.8124], ["Ti", 0.2624, 0.5356, 0.3933], ["Ti", 0.1776, 0.7752, 0.0985], ["Ti", 0.8596, 0.2905, 0.161], ["O", 0.7279, 0.7659, 0.9961], ["O", 0.1674, 0.6288, 0.0518], ["O", 0.9673, 0.0754, 0.8362], ["O", 0.54, 0.8458, 0.1116], ["Ti", 0.9116, 0.5433, 0.7463], ["O", 0.8145, 0.8897, 0.7496], ["O", 0.5453, 0.7686, 0.3335], ["Ti", 0.5357, 0.8543, 0.5017], ["O", 0.0335, 0.2492, 0.2198], ["O", 0.1446, 0.3578, 0.9475], ["O", 0.138, 0.8015, 0.5671], ["O", 0.3395, 0.3088, 0.8337], ["O", 0.6304, 0.0553, 0.3199], ["Ti", 0.1314, 0.9769, 0.8891], ["O", 0.1752, 0.4397, 0.2984], ["O", 0.9701, 0.6666, 0.6507], ["O", 0.8148, 0.4682, 0.6458], ["O", 0.402, 0.2555, 0.6236], ["Y", 0.4861, 0.1524, 0.2067], ["O", 0.3462, 0.4394, 0.0345], ["O", 0.0637, 0.0539, 0.0495], ["Y", 0.2709, 0.4256, 0.6655], ["O", 0.1725, 0.0656, 0.3072], ["O", 0.3217, 0.7638, 0.6918], ["O", 0.7356, 0.362, 0.0787], ["O", 0.7468, 0.6478, 0.4731], ["O", 0.6877, 0.8971, 0.4836], ["O", 0.4894, 0.1457, 0.7963], ["O", 0.0286, 0.4203, 0.6732]]}, "run_times": ["r²SCAN and HSE06 on the channel's crystal in our DFT code (4 atoms): 11 s on 16 vCPUs (Intel Xeon).", "melt and quench of the insulator on the channel with PET-MAD, 10 runs (293 atoms): 1,028 to 1,683 s each on 16 vCPUs (AMD EPYC).", "r²SCAN relaxation of the stack in our DFT code, 10 runs (383 atoms): 350 to 833 s each on 16 vCPUs (AMD EPYC).", "melt, quench and vibrations of the glass with PET-MAD, on its energy's gradient, 6 runs (116 atoms): 3,520 to 4,761 s each on 4 vCPUs (AMD EPYC).", "r²SCAN relaxation of the glass in our DFT code, 6 runs (116 atoms): 169 to 1,050 s each on 16 vCPUs (AMD EPYC, Intel Xeon).", "levels of the glass in our DFT code, once with HSE06 and twice with dielectric-dependent PBE0, 6 runs (116 atoms): 367 to 795 s each on 16 vCPUs (AMD EPYC, Intel Xeon)."]}